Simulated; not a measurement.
{"formula": "Rb2UI5Cl", "space_group": "I4mm", "property": "band gap", "method": {"name": "HSE06, without phonons or spin–orbit coupling", "program": "dft", "known_error": "We have no test on such magnets, and in our tests on four magnetic dioxides of actinides HSE06 missed the measured gap by 0.3 eV on average."}, "notes": ["Whether the gap is direct is judged in the zone of the magnetic cell, which is twice as large as the crystal's primitive cell and folds its bands.", "Spin–orbit coupling, which is left out, splits a partly filled f shell, and may change this gap markedly.", "The remaining notes are on the crystal's structure and ground state.", "The ground state's moments on uranium are the spins alone, without the orbital moments that spin–orbit coupling brings. The real moments on uranium, and their order, may be quite different, or they may vanish.", "r²SCAN+U can choose the wrong magnetic order, or give one to a crystal that really has none."], "caution": "The crystal's structure or ground state is in some doubt; see the notes after the results.", "structure": {"cell": {"a": 8.456, "c": 11.446}, "sites": [["Rb", "4b", 0, 0.5, 0], ["U", "2a", 0, 0, 0.2456], ["I", "2a", 0, 0, 0.5093], ["I", "8c", 0.2522, 0.2522, 0.2528], ["Cl", "2a", 0, 0, 0.018]], "relaxed_in": "r²SCAN+U (U = 1 eV on uranium)", "starting_structure": "a calculated one from the Alexandria database"}, "values": {"band_gap_eV": 2.61, "gap_type": "indirect", "least_direct_gap_eV": 2.67, "band_gap_with_spin_orbit_eV": null, "sizes_of_the_largest_moments_within_atomic_spheres_μB": {"U": 1.93}}, "ground_state": {"method": "r²SCAN+U", "program": "dft", "energy_above_hull_meV_per_atom": 32, "band_gap_eV": 1.45, "band_gap_with_spin_orbit_eV": 1.36, "magnetic_order": "antiferromagnetic", "kind_of_order_is_decided_in_this_method": false}, "notes_on_the_results": {"notes": ["HSE06 with spin–orbit coupling isn't set up here for magnets. The change that the coupling makes in r²SCAN+U would leave a gap of 2.52 eV, but what it does to this partly filled shell there needn't hold in HSE06.", "The remaining notes are on the crystal's structure and ground state.", "The magnetic order is undecided, since the lowest states are too close to rank with confidence. The spins lie 8.3 Å or more apart and hardly couple, so they would be paramagnetic at all but the lowest temperatures."]}, "run_times": {"this_property": ["HSE06 single point with band energies, 2 runs (18 atoms, 8 k-points, bands at 5 k-points, spin-polarised): 9.2 to 13 min each on 32 vCPUs (Intel Xeon).", "PBEsol+U single point, 2 runs (18 atoms, 4 k-points, spin-polarised): 11 to 27 s each on 4 vCPUs.", "PBEsol+U search for the lowest filling of the orbitals (18 atoms, 4 k-points, spin-polarised, light settings): 7.3 min on 4 vCPUs (Intel Xeon).", "Together these used 12 vCPU-hours."]}}